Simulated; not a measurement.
{"formula": "Sr6BiSb2I3", "space_group": "C2/m", "property": "Mössbauer parameters", "of": {"nucleus": "121Sb"}, "method": {"name": "r²SCAN+rVV10", "program": "dft", "known_error": "In our tests its isomer shifts missed 16 measured ones by 0.5 mm/s on average, and its quadrupole couplings missed 83 measured ones of various elements, three of them Sb's, by 10% in the median."}, "notes": ["The parameters are for atoms at rest. Velocities are for the γ ray of 37.13 keV. The coupling is eQVzz, for the ground level's tabulated quadrupole moment Q of −543 mb (Stone, IAEA, INDC(NDS)-0833, 2021).", "The isomer shift is against InSb, from the density at the nucleus by a straight line that is fitted to the measured shifts of 16 sites. In our tests that line put InSb itself at +0.47 mm/s, and not at zero. How well it ranks similar crystals hasn't been tested.", "Spin–orbit coupling is left out, which can move the gradients at and beside Bi, Sb and I. In our tests it moved some heavy elements' by next to nothing, and Bi's in Bi₂Se₃ by over half.", "The remaining notes are on the crystal's structure and ground state.", "Without spin–orbit coupling, the gap in r²SCAN+rVV10 of a compound of Pb, Bi or Po can be far wider than the real one, as it is in PbTe and Bi₂Te₃.", "With spin–orbit coupling a gap in r²SCAN+rVV10 is usually too narrow, so it needn't be nearer the real one than the gap without."], "structure": {"cell": {"a": 8.399, "b": 14.547, "c": 8.269, "beta": 109.78}, "sites": [["Sr", "4i", 0.2651, 0, 0.786], ["Sr", "8j", 0.2395, 0.1682, 0.2138], ["Bi", "2a", 0, 0, 0], ["Sb", "4g", 0, 0.3334, 0], ["I", "2d", 0, 0.5, 0.5], ["I", "4h", 0, 0.1668, 0.5]], "relaxed_in": "r²SCAN+rVV10", "starting_structure": "a calculated one from the Alexandria database"}, "values": {"sites": {"Sb": {"isomer_shift_mm_per_s": 1.53, "quadrupole_coupling_mm_per_s": -2.5, "Vzz_1e21_V_per_m2": 5.71, "asymmetry": 0, "Vzz_axis": "at 59° to its shortest bond (to Sr)"}}}, "ground_state": {"method": "r²SCAN+rVV10", "program": "dft", "energy_above_hull_meV_per_atom": 11, "magnetic_order": "none"}, "notes_on_the_results": {"notes": ["By Löwdin's projections, Sb's valence shell holds 1.47 s and 4.14 p electrons, of which the p orbital along the axis of Vzz holds 1.39 electrons, and the two across it 1.38 each on average. These counts move charge from anions to cations, so they compare only between sites with like neighbours, and to about 0.03 electron. In our tests an imbalance of under 0.2 electron followed the gradient poorly. In a few test crystals an s electron was worth about −19 mm/s of shift, and a p electron +1."]}, "run_times": {"this_property": ["r²SCAN+rVV10 single point with electric field gradients (12 atoms, 100 k-points): 11 s on 16 vCPUs (Intel Xeon).", "r²SCAN+rVV10 single point (12 atoms, 100 k-points): 31 s on 16 vCPUs (Intel Xeon).", "Together these used 11 vCPU-minutes."]}}